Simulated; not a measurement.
{"formula": "Na2TlSb", "space_group": "Fm-3m", "property": "relaxed structure and formation energy", "method": {"name": "r²SCAN+rVV10", "program": "dft", "known_error": "On compounds with a large volume per atom in our tests, it missed measured formation enthalpies by 0.06 eV per atom and volumes by 1.7% on average. Its competing phases and elements may have used any of our builds. Put on one zero, their energies agreed within 0.13 meV per atom in nine of ten, but about one magnetic run in fifty ended in another state."}, "notes": ["A learned potential took the relaxation's first steps, and DFT finished it. No distortion of lower symmetry was looked for, except any that an order of spins or orbitals brings, so the crystal may be unstable against one.", "The values with spin–orbit coupling rest on a further run, with no atom moved. All the others leave it out.", "The hull is built from a list of measured and predicted phases of these elements, in the same method. Most of those were relaxed by a learned potential and then loosely by DFT, which in a few left the potential's cell as it was.", "Without spin–orbit coupling, which lowers free atoms of Tl, Pb, Bi and Po, the cohesive energy is too high.", "The formation energy is relative to bcc Na, hcp Tl and rhombohedral Sb.", "The relaxed crystal is itself among the listed phases, one from the Materials Project.", "Its two gaps alone don't show whether spin–orbit coupling has inverted the bands.", "Without spin–orbit coupling, a narrow gap in r²SCAN+rVV10 of a compound of Sb, Te, Hg or Tl can be too wide as well as too narrow.", "With spin–orbit coupling a gap in r²SCAN+rVV10 is usually too narrow, unless the bands are inverted, so it needn't be nearer the real one than the gap without."], "values": {"formation_energy_eV_per_atom": -0.405, "energy_above_hull_meV_per_atom": 10, "cohesive_energy_eV_per_atom": 2.26, "band_gap_eV": 0.75, "gap_is_direct": false, "least_direct_gap_eV": 0.77, "density_g_per_cm3": 5.89, "volume_Å3_per_atom": 26.23, "magnetic_order": "none", "formation_energy_with_spin_orbit_eV_per_atom": -0.396, "band_gap_with_spin_orbit_eV": 0.29, "least_direct_gap_with_spin_orbit_eV": 0.3, "dimensions_of_bonding": 3, "is_polar": false, "nearest_neighbours_Å": {"Na–Sb": 3.24, "Na–Tl": 3.24}, "neighbours": {"Na": "4 Sb at 3.24 Å, 4 Tl at 3.24 Å and 6 Na at 3.74 Å", "Tl": "8 Na at 3.24 Å [cube]", "Sb": "8 Na at 3.24 Å [cube]"}, "shortest_distances_of_other_pairs_Å": {"Tl–Sb": 3.74}, "lowest_mixture_of_other_formulas": [{"formula": "Na3Sb", "space_group": "P6_3/mmc", "share_of_atoms": 0.5, "formation_energy_eV_per_atom": -0.56, "structure_is_from": "the Materials Project"}, {"formula": "NaSb", "space_group": "P2_1/c", "share_of_atoms": 0.25, "formation_energy_eV_per_atom": -0.437, "structure_is_from": "the Materials Project"}, {"formula": "Tl", "share_of_atoms": 0.25}], "energy_above_that_mixture_meV_per_atom": -16}, "structure": {"cell": {"a": 7.487}, "sites": [["Na", "8c", 0.25, 0.25, 0.25], ["Tl", "4a", 0, 0, 0], ["Sb", "4b", 0.5, 0.5, 0.5]], "relaxed_in": "r²SCAN+rVV10", "before_relaxation": {"source": "a calculated one from the Materials Project", "space_group": "Fm-3m", "cell": {"a": 7.531}, "sites": [["Na", "8c", 0.25, 0.25, 0.25], ["Tl", "4a", 0, 0, 0], ["Sb", "4b", 0.5, 0.5, 0.5]]}}, "notes_on_the_results": {"notes": ["The crystal lies 10 meV per atom above another structure of this formula, one from OQMD in space group Pmmn. That structure has a formation energy of −0.415 eV per atom and 26.4 Å³ per atom, and is listed with 8 atoms in its primitive cell. On its own mesh of k-points, that structure's gap is 1.0 eV in r²SCAN+rVV10.", "No moments survive from a start with parallel spins.", "The band gap is indirect, from a point near k = (0.37, 0.37, 0.01) to L. The least direct gap lies at L. Here k is in the reciprocal axes of the conventional cell."]}, "run_times": {"relaxation_and_ground_state": ["The learned potential PET-MAD, first guess at the structure, which DFT may not use (4 atoms): 12 s on 4 vCPUs (AMD EPYC).", "r²SCAN+rVV10 single point, 3 runs (4 atoms): from 3 s (7×7×7 k-mesh) to 4 s (5×5×5 k-mesh, spin-polarised) on 4 vCPUs (Intel Xeon 6975P-C), summing to 10 s.", "r²SCAN+rVV10 relaxation (4 atoms, 6×6×6 k-mesh, 4 steps): 6 s on 4 vCPUs (Intel Xeon 6975P-C).", "r²SCAN+rVV10 single point with band energies, 3 runs (4 atoms, 6×6×6 k-mesh): from 3 s (bands at 22 k-points) to 5 s (bands at 25 k-points) on 4 vCPUs, summing to 12 s.", "r²SCAN+rVV10+SOC single point with band energies, 2 runs (4 atoms, 5×5×5 k-mesh): 4 s (bands at 9 k-points) and 9 s (with a search for the band edges over many further k-points) on 4 vCPUs (Intel Xeon).", "Together these used 3.5 vCPU-minutes."]}}